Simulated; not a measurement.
{"formula": "C15H10ClFO2S", "space_group": "P-1", "property": "orbital make-up of the electronic states", "method": {"name": "r²SCAN+rVV10, with Löwdin's projections of the states", "program": "our DFT code", "known_error": "In our tests on 61 crystals, our DFT code and VASP agreed within 0.05 eV on a centre and 1 point on a share nine times in ten, but another choice of orbitals often changes a share by 10 to 60% of itself, and typically moves a centre by 0.1 eV, or by 0.3 for an early metal's d and 0.7 for a metal's p."}, "notes": ["Our DFT code projects the states on free atoms' orbitals, made orthogonal by Löwdin's method, and our own script averages over energy, so counts and shares are approximate.", "A shell's centre is the mean energy of the middle 80% of its filled states, over all its element's atoms, and its marks are the means around their 10% and 90% points. Its count includes its share of the bonds, so a formally empty shell has one too.", "Energies are from the valence-band top, and states are counted down to −12 eV. A shell may have gaps between its marks, so its centre is a mean and needn't be a level. Weight in a distant band can pull a mark far out, and the centre too.", "The shares of the highest filled and the lowest empty state are means over any states that are degenerate with them. Those within 0.3 eV can differ, since a flatter band nearby can outweigh that state.", "The rest of the states lies in shells that aren't named, such as most elements' outer s, or in no orbital, as between the atoms.", "The remaining notes are on the crystal's structure and ground state.", "In a crystal of molecules, the gap in r²SCAN+rVV10 was typically 35 to 45% narrower than by G₀W₀ in our tests."], "caution": "Some of these results are doubtful; see the notes after them.", "values": {"filled_shells": {"C 2p": {"electrons_per_atom": 2.8, "centre_eV": -5.27, "lower_mark_eV": -9.9, "upper_mark_eV": -1.1}, "H 1s": {"electrons_per_atom": 0.7, "centre_eV": -6.22, "lower_mark_eV": -10.5, "upper_mark_eV": -3.7}, "O 2p": {"electrons_per_atom": 4.5, "centre_eV": -4.32, "lower_mark_eV": -8.6, "upper_mark_eV": -0.9}, "S 3p": {"electrons_per_atom": 2.8, "centre_eV": -5.33, "lower_mark_eV": -9.1, "upper_mark_eV": -1.2}, "Cl 3p": {"electrons_per_atom": 5.0, "centre_eV": -3.48, "lower_mark_eV": -6.9, "upper_mark_eV": -1.7}, "F 2p": {"electrons_per_atom": 5.3, "centre_eV": -6.13, "lower_mark_eV": -9.3, "upper_mark_eV": -3.5}}, "shares_within_0.3_eV_of_the_valence_band_top_percent": {"C 2p": 82, "O 2p": 6, "Cl 3p": 5, "S 3p": 4, "F 2p": 1, "the rest": 3}, "shares_within_0.3_eV_of_the_conduction_band_bottom_percent": {"C 2p": 86, "O 2p": 5, "Cl 3p": 2, "S 3p": 1, "H 1s": 1, "the rest": 5}, "shares_of_the_highest_filled_state_percent": {"C 2p": 80, "Cl 3p": 7, "O 2p": 6, "S 3p": 4, "the rest": 2}, "shares_of_the_lowest_empty_state_percent": {"C 2p": 85, "O 2p": 6, "S 3p": 1, "Cl 3p": 1, "H 1s": 1, "the rest": 5}}, "structure": {"cell": {"a": 7.299, "b": 8.768, "c": 11.58, "alpha": 73.27, "beta": 68.07, "gamma": 67.44}, "sites": [["C", "2i", 0.1052, 0.3129, 0.2036], ["C", "2i", 0.116, 0.2506, 0.326], ["C", "2i", 0.127, 0.6677, 0.3168], ["C", "2i", 0.2007, 0.205, 0.1161], ["C", "2i", 0.2102, 0.0873, 0.5891], ["C", "2i", 0.2297, 0.0842, 0.3604], ["C", "2i", 0.2479, 0.0178, 0.4866], ["C", "2i", 0.2493, 0.9355, 0.8138], ["C", "2i", 0.256, 0.9507, 0.6889], ["C", "2i", 0.3091, 0.0378, 0.1486], ["C", "2i", 0.315, 0.7744, 0.8764], ["C", "2i", 0.3232, 0.8056, 0.637], ["C", "2i", 0.3277, 0.979, 0.2692], ["C", "2i", 0.3826, 0.6302, 0.8246], ["C", "2i", 0.3858, 0.6447, 0.7012], ["H", "2i", 0.0173, 0.442, 0.1783], ["H", "2i", 0.0304, 0.3325, 0.3959], ["H", "2i", 0.1365, 0.7566, 0.2285], ["H", "2i", 0.194, 0.5392, 0.2992], ["H", "2i", 0.2038, 0.6876, 0.3734], ["H", "2i", 0.2006, 0.0425, 0.8591], ["H", "2i", 0.3805, 0.9548, 0.0797], ["H", "2i", 0.424, 0.8522, 0.2925], ["H", "2i", 0.4285, 0.5089, 0.8821], ["H", "2i", 0.4283, 0.5357, 0.6591], ["O", "2i", 0.2429, 0.3185, 0.6793], ["O", "2i", 0.3147, 0.8464, 0.5156], ["S", "2i", 0.1423, 0.3027, 0.5938], ["Cl", "2i", 0.1858, 0.2778, 0.9628], ["F", "2i", 0.3143, 0.7538, 0.9973]], "relaxed_in": "r²SCAN+rVV10", "starting_structure": "a measured one from the Crystallography Open Database"}, "ground_state": {"method": "r²SCAN+rVV10", "program": "our DFT code", "energy_above_hull_meV_per_atom": 272, "magnetic_order": "none"}, "notes_on_the_results": {"notes": ["What a shell has below the lowest energy that is counted, as in the 2s bands of N, O and F, is left out, so its count can be short. That limit may run through a band here, so the marks and centres of H 1s may depend on it."]}, "run_times": {"this_property": ["Our DFT code, r²SCAN+rVV10 single point with density of states (60 atoms, 48 k-points, 378-point k-mesh for the density of states): 5.8 min on 16 vCPUs (Intel Xeon)."]}}